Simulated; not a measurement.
{"formula": "MnPd3Pt4", "space_group": "C2/m", "property": "relaxed structure and formation energy", "method": {"name": "r²SCAN", "program": "dft", "known_error": "On magnetic metals in our tests, it missed measured formation enthalpies by 0.08 eV per atom and volumes by 2% on average. Its competing phases and elements may have used any of our builds. Put on one zero, their energies agreed within 0.13 meV per atom in nine of ten, but about one magnetic run in fifty ended in another state."}, "notes": ["A learned potential took the relaxation's first steps, and DFT finished it. No distortion of lower symmetry was looked for, except any that an order of spins or orbitals brings, so the crystal may be unstable against one.", "The values with spin–orbit coupling rest on a further run, with no atom moved and the spins started along c. All the others leave it out.", "The hull is built from a list of measured and predicted phases of these elements, in the same method. Most of those were relaxed by a learned potential and then loosely by DFT, which in a few left the potential's cell as it was.", "In our tests the cohesive energies of 22 transition metals missed by 0.4 eV per atom on average, and a compound carries its elements' errors in proportion.", "The states at the Fermi level are averaged over about 0.1 eV.", "A label such as Pd1 counts that element's sites, in the structure's order.", "The formation energy is relative to antiferromagnetic δ-Mn (lower in r²SCAN than its usual form), fcc Pd (ferromagnetic in r²SCAN, unlike the real metal; the moments lower that metal by about 10 meV per Pd atom) and fcc Pt.", "r²SCAN can give a metal moments that are too large, or that the real one lacks, and can choose the wrong order."], "structure": {"cell": {"a": 18.252, "b": 2.775, "c": 4.757, "beta": 94.87}, "sites": [["Mn", "2a", 0, 0, 0], ["Pd", "2d", 0, 0.5, 0.5], ["Pd", "4i", 0.2512, 0, 0.751], ["Pt", "4i", 0.1234, 0, 0.3765], ["Pt", "4i", 0.3782, 0, 0.1226]], "relaxed_in": "r²SCAN", "before_relaxation": {"source": "a calculated one from the Alexandria database", "space_group": "C2/m", "cell": {"a": 18.264, "b": 2.811, "c": 4.801, "beta": 94.59}, "sites": [["Mn", "2a", 0, 0, 0], ["Pd", "2d", 0, 0.5, 0.5], ["Pd", "4i", 0.251, 0, 0.7511], ["Pt", "4i", 0.1232, 0, 0.3754], ["Pt", "4i", 0.3788, 0, 0.122]]}}, "values": {"formation_energy_eV_per_atom": -0.247, "energy_above_hull_meV_per_atom": 26, "cohesive_energy_eV_per_atom": 5.03, "band_gap_eV": 0.0, "states_at_fermi_level_per_eV_per_atom": 1.36, "unenhanced_sommerfeld_coefficient_mJ_per_K2_per_mol_of_atoms": 3.22, "density_g_per_cm3": 15.97, "volume_Å3_per_atom": 15.01, "magnetic_order": "antiferromagnetic", "kind_of_order_is_decided_in_this_method": true, "net_moment_μB_per_formula_unit": 0.0, "formation_energy_with_spin_orbit_eV_per_atom": -0.242, "band_gap_with_spin_orbit_eV": 0.0, "states_at_fermi_level_with_spin_orbit_per_eV_per_atom": 1.29, "dimensions_of_bonding": 3, "is_polar": false, "nearest_neighbours_Å": {"Mn–Pt": 2.73, "Pd–Pt": 2.74, "Pd–Pd": 2.75, "Pt–Pt": 2.75}, "neighbours": {"Mn": "6 Pt (4 at 2.73 and 2 at 2.76 Å), 4 Pd at 2.75 Å and 2 Mn at 2.78 Å [cuboctahedron]", "Pd1": "6 Pt (2 at 2.74 and 4 at 2.75 Å), 4 Mn at 2.75 Å and 2 Pd at 2.78 Å [cuboctahedron]", "Pd2": "6 Pd (2 at 2.75, 2 at 2.76 and 2 at 2.78 Å) and 6 Pt (3 at 2.79, 1 at 2.81 and 2 at 2.85 Å) [cuboctahedron]", "Pt1": "6 Pt (2 at 2.75, 2 at 2.76 and 2 at 2.78 Å), 5 Pd (2 at 2.75, 2 at 2.79 and 1 at 2.81 Å) and 1 Mn at 2.76 Å [cuboctahedron]", "Pt2": "2 Mn at 2.73 Å, 4 Pd (1 at 2.74, 1 at 2.79 and 2 at 2.85 Å) and 6 Pt (2 at 2.75, 2 at 2.76 and 2 at 2.78 Å) [cuboctahedron]"}, "lowest_mixture_of_other_formulas": [{"formula": "MnPd2Pt5", "space_group": "I4/mmm", "share_of_atoms": 0.5, "formation_energy_eV_per_atom": -0.289, "structure_is_by_analogy": true}, {"formula": "MnPt3", "space_group": "Pm-3m", "share_of_atoms": 0.25, "formation_energy_eV_per_atom": -0.515, "structure_is_from": "the Materials Project"}, {"formula": "Pd", "share_of_atoms": 0.25}], "energy_above_that_mixture_meV_per_atom": 26}, "notes_on_the_results": {"notes": ["Another structure of this formula, one from Alexandria in space group I4/mmm, lies 20 meV per atom below the crystal. That structure has a formation energy of −0.267 eV per atom and 15.0 Å³ per atom, and is listed with 8 atoms in its primitive cell. On its own mesh of k-points, that structure's gap is zero in r²SCAN."]}, "run_times": {"relaxation_and_ground_state": ["The learned potential PET-OMat, first guess at the structure, which DFT may not use (8 atoms): 8 s on 4 vCPUs (Intel Xeon).", "r²SCAN single point (8 atoms, 64 k-points, spin-polarised): 14 s on 4 vCPUs (Intel Xeon).", "r²SCAN single point, 16 runs (spin-polarised): from 8 s (8 atoms, 392 k-points, light settings) to 2.0 min (32 atoms, 160 k-points, light settings) on 16 vCPUs, summing to 8.3 min.", "r²SCAN relaxation, 2 runs (spin-polarised, 5 steps): 22 s (8 atoms, 320 k-points) and 81 s (16 atoms, 168 k-points) on 16 vCPUs (AMD EPYC).", "r²SCAN single point with band energies, 2 runs (16 atoms, 420 k-points, bands at 227 k-points, spin-polarised): 1.7 to 3.0 min each on 16 vCPUs.", "r²SCAN single point with density of states (16 atoms, 96 k-points, 768-point k-mesh for the density of states, spin-polarised): 39 s on 16 vCPUs (AMD EPYC).", "r²SCAN+SOC single point with density of states (16 atoms, 96 k-points, 768-point k-mesh for the density of states): 3.4 min on 16 vCPUs (AMD EPYC).", "Together these used 5.0 vCPU-hours."]}}